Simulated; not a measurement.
{"formula": "Tl3PbCl5", "space_group": "P4_1", "property": "effective masses", "method": {"name": "r²SCAN+rVV10 without spin–orbit coupling or phonons, as the bare bands' conductivity masses, averaged over each edge's carriers at 300 K", "program": "The DFT code and BoltzTraP2 26.3.1", "known_error": "Without spin–orbit coupling, masses in compounds of Tl, Pb, Bi, Po or At can be far off, and in our tests on two lead chalcogenides were about four times the measured ones or more."}, "notes": ["A carrier's mass is the harmonic mean over directions.", "The distance to the next band is the least at one k-point, among the states within 0.1 eV of the edge.", "Spin–orbit coupling on its heavy atoms can change the masses markedly.", "The remaining notes are on the crystal's structure and ground state.", "Without spin–orbit coupling, the gap in r²SCAN+rVV10 of a halide of Tl or Pb is typically about 10% too narrow.", "With spin–orbit coupling a gap in r²SCAN+rVV10 is usually too narrow, so it needn't be nearer the real one than the gap without."], "caution": "The crystal's structure or ground state is in some doubt; see the notes after the results.", "values": {"electron_mass_mₑ": 0.88, "electron_masses_by_direction_mₑ": {"in the ab plane": 1.5, "along c": 0.49}, "electron_density_of_states_mass_mₑ": 1.0, "effective_density_of_conduction_states_at_300_K_per_cm3": 2.7e+19, "conduction_bottom_at": "M", "distance_to_the_next_conduction_band_eV": 0.1, "hole_mass_mₑ": 2.5, "hole_masses_by_direction_mₑ": {"in the ab plane": 3.9, "along c": 1.5}, "hole_density_of_states_mass_mₑ": 4.6, "effective_density_of_valence_states_at_300_K_per_cm3": 2.5e+20, "valence_top_at": "M", "distance_to_the_next_valence_band_eV": 0.0}, "structure": {"cell": {"a": 8.372, "c": 14.654}, "sites": [["Tl", "4a", -0.0007, 0.1819, 0], ["Tl", "4a", 0.1245, 0.3194, 0.5804], ["Tl", "4a", 0.1835, 0.3679, 0.2694], ["Pb", "4a", 0.2975, 0.5025, 0.8446], ["Cl", "4a", 0.0154, 0.3348, 0.7988], ["Cl", "4a", 0.0385, 0.8055, 0.9018], ["Cl", "4a", 0.1762, 0.6515, 0.6716], ["Cl", "4a", 0.1914, 0.4846, 0.0526], ["Cl", "4a", 0.3664, 0.5182, 0.4555]], "relaxed_in": "r²SCAN+rVV10", "starting_structure": "a measured one from the Crystallography Open Database"}, "ground_state": {"method": "r²SCAN+rVV10", "program": "dft", "energy_above_hull_meV_per_atom": 5, "magnetic_order": "none"}, "notes_on_the_results": {"notes": ["The remaining notes are on the crystal's structure and ground state.", "Another structure of this formula, one from the Materials Project in space group P2_12_12_1, lies 5 meV per atom below the crystal.", "The ground state's band edges weren't searched for again with spin–orbit coupling, so its gap with that may be too wide."]}, "run_times": {"this_property": ["r²SCAN+rVV10 single point with band energies, 6 runs (36 atoms, 8 k-points): from 20 s (bands at 14 k-points) to 7.4 min (bands at 320 k-points) on 16 vCPUs, summing to 19 min.", "r²SCAN+rVV10 single point with band energies (36 atoms, 8 k-points, bands at 1 k-point): 19 s on 4 vCPUs (AMD EPYC).", "BoltzTraP2, band interpolation and Boltzmann transport (36 atoms, 13 bands, 384 irreducible k-points): 9 s on 4 vCPUs (AMD EPYC).", "Together these used 5.1 vCPU-hours."]}}